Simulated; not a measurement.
{"formula": "LaTmS3", "space_group": "Pnma", "property": "orbital make-up of the electronic states", "method": {"name": "r²SCAN, with Löwdin's projections of the states", "program": "our DFT code", "known_error": "In our tests on 61 crystals, our DFT code and VASP agreed within 0.05 eV on a centre and 1 point on a share nine times in ten, but another choice of orbitals often changes a share by 10 to 60% of itself, and typically moves a centre by 0.1 eV, or by 0.3 for an early metal's d and 0.7 for a metal's p."}, "notes": ["Our DFT code projects the states on free atoms' orbitals, made orthogonal by Löwdin's method, and our own script averages over energy, so counts and shares are approximate.", "A shell's centre is the mean energy of the middle 80% of its filled states, over all its element's atoms, and its marks are the means around their 10% and 90% points. Its count includes its share of the bonds, so a formally empty shell has one too.", "The shares of the highest filled and the lowest empty state are means over any states that are degenerate with them. Those within 0.3 eV can differ, since a flatter band nearby can outweigh that state.", "The rest of the states lies in shells that aren't named, such as most elements' outer s, or in no orbital, as between the atoms. Most metals' empty p shells aren't projected on, so their neighbours' counts and shares take in part of that weight.", "The d shells of La and Tm are wide enough to take in part of the neighbours' states, so their weight in the filled states can be too high.", "The f shell of La is empty in the free atom, so its count is mixed in from other states, and its weight in the filled states depends much on the projection.", "r²SCAN puts the empty f levels of La too low, so their share of the lowest empty states can be too high.", "The remaining notes are on the crystal's structure and ground state.", "Tm is calculated as trivalent, with its 4f electrons held in the core, so their moment and levels are left out. Its PAW file is pslibrary's, regenerated with an added f projector that was set by agreement with VASP.", "Tm's empty 4f level may really lie below the conduction band, and narrow the gap.", "The gap in r²SCAN is typically 20 to 30% too narrow, by our tests."], "structure": {"cell": {"a": 16.438, "b": 3.994, "c": 21.442}, "sites": [["La", "4c", 0.1573, 0.25, 0.2458], ["La", "4c", 0.1934, 0.25, 0.9202], ["La", "4c", 0.3295, 0.25, 0.0869], ["Tm", "4c", 0.0655, 0.25, 0.4205], ["Tm", "4c", 0.0953, 0.25, 0.7492], ["Tm", "4c", 0.4431, 0.25, 0.5687], ["S", "4c", 0.0422, 0.25, 0.5522], ["S", "4c", 0.1582, 0.25, 0.0624], ["S", "4c", 0.2082, 0.25, 0.4819], ["S", "4c", 0.2307, 0.25, 0.6786], ["S", "4c", 0.3242, 0.25, 0.3146], ["S", "4c", 0.3549, 0.25, 0.8516], ["S", "4c", 0.4415, 0.25, 0.4424], ["S", "4c", 0.4505, 0.25, 0.6921], ["S", "4c", 0.464, 0.25, 0.1825]], "relaxed_in": "r²SCAN", "starting_structure": "a measured one from the Crystallography Open Database"}, "values": {"filled_shells": {"La 5d": {"electrons_per_atom": 1.7, "centre_eV": null, "lower_mark_eV": null, "upper_mark_eV": -1.2}, "La 4f": {"electrons_per_atom": 0.2, "centre_eV": -1.63, "lower_mark_eV": -4.8, "upper_mark_eV": -0.6}, "Tm 5d": {"electrons_per_atom": 1.8, "centre_eV": null, "lower_mark_eV": null, "upper_mark_eV": -1.2}, "S 3p": {"electrons_per_atom": 4.7, "centre_eV": -2.08, "lower_mark_eV": -3.6, "upper_mark_eV": -0.8}}, "shares_within_0.3_eV_of_the_valence_band_top_percent": {"S 3p": 91, "Tm 5d": 3, "La 5d": 2, "La 4f": 2, "the rest": 3}, "shares_within_0.3_eV_of_the_conduction_band_bottom_percent": {"La 5d": 53, "Tm 5d": 27, "S 3p": 7, "La 4f": 5, "the rest": 7}, "shares_of_the_highest_filled_state_percent": {"S 3p": 93, "La 4f": 2, "Tm 5d": 1, "La 5d": 1, "the rest": 2}, "shares_of_the_lowest_empty_state_percent": {"La 5d": 55, "Tm 5d": 29, "S 3p": 6, "La 4f": 3, "the rest": 7}}, "ground_state": {"method": "r²SCAN", "program": "our DFT code", "energy_above_hull_meV_per_atom": 0, "magnetic_order_without_4f_moments": "none"}, "notes_on_the_results": {"notes": ["Part of La 5d lies far down, among the s bands, which pull its lower mark down to −11.7 eV, and can pull its centre too, which comes out at −3.47 eV, so neither is given as a value.", "Part of Tm 5d lies far down, among the s bands, which pull its lower mark down to −11.7 eV, and can pull its centre too, which comes out at −3.71 eV, so neither is given as a value.", "Energies are from the valence-band top, and states are counted down to −12 eV, or −17 for La 5d, Tm 5d and S 3p. A shell may have gaps between its marks, so its centre is a mean and needn't be a level. Weight in a distant band can pull a mark far out, and the centre too."]}, "run_times": {"this_property": ["Our DFT code, r²SCAN single point with density of states (60 atoms, 63 k-points, 168-point k-mesh for the density of states): 7.5 min on 16 vCPUs (AMD EPYC)."]}}